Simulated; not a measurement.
{"formula": "Cu3Mo2O9", "space_group": "Pnma", "property": "magnetic ground state among collinear orders", "method": {"name": "r²SCAN", "program": "dft", "known_error": "On insulators without a U in our tests, it told rightly whether a magnet has a net moment or is an antiferromagnet in 124 of 135, missed measured ordered moments by 0.4 μB on average, and gave an order to 9 of 22 that really have none. Its competing phases and elements may have used one too. Put on one zero, their energies agreed within 0.13 meV per atom in nine of ten, but about one magnetic run in fifty ended in another state."}, "notes": ["The moments are spins alone, and a site's is that within a sphere whose radius is about 0.4 of its atom's shortest bond.", "A label such as Cu1 counts that element's sites, in the structure's order.", "A real form can lie above another if it is made at high pressure or temperature. DFT can also misrank two forms, as r²SCAN puts rutile above anatase, and hcp Co above bcc."], "caution": "Some of these results are doubtful; see the notes after them.", "structure": {"cell": {"a": 7.777, "b": 6.835, "c": 14.597}, "sites": [["Cu", "4a", 0, 0, 0], ["Cu", "4c", 0.1561, 0.25, 0.1344], ["Cu", "4c", 0.3023, 0.25, 0.9327], ["Mo", "4c", 0.138, 0.25, 0.3813], ["Mo", "4c", 0.2493, 0.25, 0.6582], ["O", "4c", 0.0435, 0.25, 0.6069], ["O", "4c", 0.0932, 0.25, 0.0066], ["O", "4c", 0.1761, 0.25, 0.2624], ["O", "4c", 0.2232, 0.25, 0.7748], ["O", "4c", 0.4185, 0.25, 0.0976], ["O", "8d", 0.1279, 0.5373, 0.1231], ["O", "8d", 0.2312, 0.0358, 0.4309]], "relaxed_in": "r²SCAN", "starting_structure": "a measured one from the Crystallography Open Database"}, "values": {"magnetic_order": "antiferromagnetic", "kind_of_order_is_decided_in_this_method": true, "net_moment_μB_per_formula_unit": 0.0, "site_moments_μB": {"Cu1": [0.61, -0.61], "Cu2": [0.67, -0.67], "Cu3": [0.68, -0.68], "O2": [0.21, -0.21], "O3": [0.04, -0.04], "O6": [0.08, -0.08, 0.01, -0.01], "O7": [0.05, -0.05]}, "list_of_orders": [{"order": "the ground state's order (spins opposed in half of the Cu1–Cu2 pairs at 2.87 Å, none of the Cu2–Cu3 pairs at 3.17 Å, all of the Cu1–Cu1 pairs at 3.41 Å, all of the Cu3–Cu3 pairs at 5.00 Å and all of the Cu2–Cu2 pairs at 5.15 Å)", "energy_meV_per_magnetic_atom": -15.4}, {"order": "spins opposed in half of the Cu1–Cu2 pairs at 2.87 Å, all of the Cu2–Cu3 pairs at 3.17 Å, all of the Cu1–Cu1 pairs at 3.41 Å, all of the Cu3–Cu3 pairs at 5.00 Å and none of the Cu2–Cu2 pairs at 5.15 Å", "energy_meV_per_magnetic_atom": -15.1}, {"order": "spins opposed in half of the Cu1–Cu2 pairs at 2.87 Å, none of the Cu2–Cu3 pairs at 3.17 Å, all of the Cu1–Cu1 pairs at 3.41 Å, all of the Cu3–Cu3 pairs at 5.00 Å and none of the Cu2–Cu2 pairs at 5.15 Å", "energy_meV_per_magnetic_atom": -15.1}, {"order": "parallel spins", "energy_meV_per_magnetic_atom": 0}, {"order": "spins opposed in all of the Cu1–Cu2 pairs at 2.87 Å, half of the Cu2–Cu3 pairs at 3.17 Å, none of the Cu1–Cu1 pairs at 3.41 Å, all of the Cu3–Cu3 pairs at 5.00 Å and none of the Cu2–Cu2 pairs at 5.15 Å", "energy_meV_per_magnetic_atom": 5.7}]}, "measured": ["The measured magnetic order is antiferromagnetic, with the spins in chains nearly disordered, at 1.6 K, by neutron diffraction, on a powder (Hase et al., arXiv:1506.08513, 2015).", "The measured ordered moment of its Cu atoms is 0.74 μB, the largest of the copper sites' moments, at 1.6 K, by neutron diffraction, on a powder (Hase et al., arXiv:1506.08513, 2015).", "A real order can be non-collinear, or repeat over a longer distance than any of the few arrangements that are calculated.", "An ordered moment that is measured by neutrons includes the orbital part, and in an antiferromagnet is lowered by zero-point fluctuations of the spins, while a calculated one is the spin within a sphere."], "ground_state": {"method": "r²SCAN", "program": "dft", "energy_above_hull_meV_per_atom": 10}, "notes_on_the_results": {"notes": ["By their coarse meshes of k-points, the list's energies can be several meV off.", "Another structure of this formula, one from the Materials Project in space group P-1, lies 7 meV per atom below the crystal.", "Spins are opposed in half of the Cu1–Cu2 pairs at 2.87 Å and in half of the Cu1–Cu3 pairs at 3.07 Å.", "This is the lowest state found from 60 collinear starts. The list's distances and energies, per Cu, are from rougher runs with fewer k-points, on the structure relaxed from parallel spins. With the two compared states relaxed and with the full k-points, this state lies 17.3 meV per Cu below parallel spins. The list leaves out further states, from −14.6 up.", "In its magnetic order, a distortion shifts atoms by up to 0.01 Å, which is averaged out in the structure that is given.", "Without a U, the gap in r²SCAN of a compound with moments on an open d shell can be several times too narrow."]}}